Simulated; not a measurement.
{"material": "amorphous Ta₀.₆Mg₀.₄O₁.₉ on Si", "family": "amorphous insulators on silicon, germanium and other cubic channels", "design": {"channel": "Si", "host": "Ta", "guest": "Mg", "share": 0.4, "nitrogen": 0}, "what": "one periodic stack of amorphous Ta₀.₆Mg₀.₄O₁.₉ and Si(001), with two interfaces", "formula": "Mg16Ta24O92Si88", "method": "A stack is periodic, with two abrupt interfaces on Si(001), and has no native oxide, interlayer, hydrogen or fixed charge. The insulator has just enough extra anions to take the electrons of the faces' cut bonds. The insulator was melted and quenched between the faces by the learned potential PET-MAD, with every mass set to 25 u, under restraints that keep the channel whole, its back bonds free of anions, the anions apart and the film unpolarised. Then r²SCAN relaxed it for up to about eight steps at one k-point, with the channel's inner planes held, and lined up the two sides by the potentials at their atoms. The insulator's edges are medians over 6 cells of the glass alone, which PET-MAD quenched and r²SCAN relaxed. They are from PBE0 with 1/ε∞ of exact exchange, in one snapshot of PET-MAD's zero-point and 300 K vibrations. The channel's edges are HSE06's at r²SCAN's lattice, with the valence edge raised as spin–orbit coupling raises r²SCAN's. The code is our DFT code, but for the channel's lattice and spin–orbit shift and the glass's ε∞, which are VASP's.", "check_against_measurements": {"summary": "This method failed its check, against internal photoemission from one group on 12 channels and photoemission from seven groups on silicon. Between channels, a change in the insulator's conduction edge over the channel's valence edge was 0.68 eV off (root mean square), where 0.5 was allowed and predicting no change gives 0.70. A change of insulator was 0.69 eV off for electrons, against 0.64, and 0.87 for holes, against 0.92. Without silica, both were about twice as far off as predicting no change. Against internal photoemission, the conduction edges of insulators other than silica lay 0.5 eV too low on silicon, on average, and 0.5 eV too high on germanium. Barriers for holes were 0.7 eV too high on average, and Al₂O₃'s and HfO₂'s on silicon 0.9 to 2.3 eV too high. Nine of the alloy channels weren't compared, SiGe among them. The channel's gap, which the barrier for electrons subtracts, is unchecked, as are the density, the permittivity and the bonds.", "properties": {}}, "caveats": ["The potential feels no long-range field, and it sets where the ions near the interface end up, and so the interface's dipole. Melting eight pairs again in r²SCAN moved their mean barriers by up to 0.7 eV, and the standard errors leave that out.", "A stack has a gap if r²SCAN gives it over 0.3 eV at its one k-point. The others are averaged in, and the mean is unsound if they are the majority.", "By our own rule, a cell is partly crystallised if its cations' strongest Bragg peak is over half a perfect crystal's. Glassy ones have 0.15 to 0.4 of it, and some lie between.", "The hybrid's gaps of these glasses can miss those of real films by about 2 eV either way. Silica's is 9.9 eV against a measured 8.9 (Afanas'ev and Stesmans, 2000)."], "against_photoemission": "This very pair wasn't compared. In the check's Ta₂O₅ on Si, the barrier for holes is 0.53 eV above one group's measured value. This design may miss by another amount.", "this_stack": {"electron_barrier_ev": 1.984, "hole_barrier_ev": 3.174, "r2scan_gap_at_one_k_point_ev": 1.251}, "mean_of_all_stacks": {"electron_barrier_ev": 1.12, "hole_barrier_ev": 4.038, "percent_with_a_gap": 90.0}, "partly_crystallised": false, "strongest_bragg_peak_of_the_cations": 0.202, "mean_atom_of_the_channel_faces": {"bonds_to_insulator_anions": 2.0, "bonds_to_insulator_cations": 0.0, "bonds_along_the_face": 0.0, "share_with_under_four_bonds": 0.0}, "largest_force_left_ev_angstrom": 0.051, "quench_ps": 13.8, "structure_from_learned_potential": {"lattice_angstrom": [[10.88, 0.0, 0.0], [0.0, 10.88, 0.0], [0.0, 0.0, 32.436]], "sites_fractional": [["Si", 0.9552, 0.9472, 0.4234], ["Si", 0.2662, 0.2459, 0.4163], ["Si", 0.9864, 0.4676, 0.4232], ["Si", 0.281, 0.7795, 0.4245], ["Si", 0.4752, 0.9944, 0.4148], ["Si", 0.7729, 0.267, 0.4111], ["Si", 0.556, 0.5335, 0.4284], ["Si", 0.7504, 0.7455, 0.4115], ["Si", 0.1327, 0.3743, 0.3794], ["Si", 0.3678, 0.1199, 0.3702], ["Si", 0.1212, 0.8661, 0.3818], ["Si", 0.3875, 0.6247, 0.3861], ["Si", 0.6244, 0.3823, 0.3768], ["Si", 0.8787, 0.1095, 0.3788], ["Si", 0.6218, 0.8793, 0.3762], ["Si", 0.8859, 0.6165, 0.3779], ["Si", 0.0033, 0.2465, 0.3374], ["Si", 0.2381, 0.9913, 0.3346], ["Si", 0.0032, 0.7467, 0.3361], ["Si", 0.2568, 0.5048, 0.3391], ["Si", 0.5, 0.2529, 0.3349], ["Si", 0.7489, 0.0004, 0.3347], ["Si", 0.4972, 0.7479, 0.3368], ["Si", 0.753, 0.5013, 0.3349], ["Si", 0.125, 0.125, 0.2935], ["Si", 0.375, 0.375, 0.2935], ["Si", 0.125, 0.625, 0.2935], ["Si", 0.375, 0.875, 0.2935], ["Si", 0.625, 0.125, 0.2935], ["Si", 0.875, 0.375, 0.2935], ["Si", 0.625, 0.625, 0.2935], ["Si", 0.875, 0.875, 0.2935], ["Si", 0.0, 0.0, 0.2516], ["Si", 0.25, 0.25, 0.2516], ["Si", 0.0, 0.5, 0.2516], ["Si", 0.25, 0.75, 0.2516], ["Si", 0.5, 0.0, 0.2516], ["Si", 0.75, 0.25, 0.2516], ["Si", 0.5, 0.5, 0.2516], ["Si", 0.75, 0.75, 0.2516], ["Si", 0.125, 0.375, 0.2096], ["Si", 0.375, 0.125, 0.2096], ["Si", 0.125, 0.875, 0.2096], ["Si", 0.375, 0.625, 0.2096], ["Si", 0.625, 0.375, 0.2096], ["Si", 0.875, 0.125, 0.2096], ["Si", 0.625, 0.875, 0.2096], ["Si", 0.875, 0.625, 0.2096], ["Si", 0.0, 0.25, 0.1677], ["Si", 0.25, 0.0, 0.1677], ["Si", 0.0, 0.75, 0.1677], ["Si", 0.25, 0.5, 0.1677], ["Si", 0.5, 0.25, 0.1677], ["Si", 0.75, 0.0, 0.1677], ["Si", 0.5, 0.75, 0.1677], ["Si", 0.75, 0.5, 0.1677], ["Si", 0.125, 0.125, 0.1258], ["Si", 0.375, 0.375, 0.1258], ["Si", 0.125, 0.625, 0.1258], ["Si", 0.375, 0.875, 0.1258], ["Si", 0.625, 0.125, 0.1258], ["Si", 0.875, 0.375, 0.1258], ["Si", 0.625, 0.625, 0.1258], ["Si", 0.875, 0.875, 0.1258], ["Si", 0.9927, 0.0024, 0.084], ["Si", 0.2494, 0.2564, 0.0829], ["Si", 0.998, 0.501, 0.0825], ["Si", 0.2476, 0.7548, 0.0848], ["Si", 0.4992, 0.9987, 0.0836], ["Si", 0.7459, 0.257, 0.0829], ["Si", 0.4978, 0.5006, 0.0824], ["Si", 0.7482, 0.7559, 0.0825], ["Si", 0.1288, 0.3843, 0.0385], ["Si", 0.3777, 0.1282, 0.0431], ["Si", 0.1174, 0.8748, 0.0435], ["Si", 0.3763, 0.6382, 0.0427], ["Si", 0.625, 0.3816, 0.038], ["Si", 0.868, 0.129, 0.0418], ["Si", 0.6239, 0.8826, 0.0385], ["Si", 0.8705, 0.6272, 0.0412], ["Si", 0.0169, 0.2313, 0.0027], ["Si", 0.2219, 0.0259, 0.007], ["Si", 0.0165, 0.7309, 0.0001], ["Si", 0.2365, 0.5412, 0.9993], ["Si", 0.5178, 0.2312, 0.999], ["Si", 0.7278, 0.0284, 0.9963], ["Si", 0.5137, 0.7413, 0.9969], ["Si", 0.726, 0.5339, 0.9956], ["O", 0.0249, 0.4897, 0.9027], ["O", 0.0949, 0.3455, 0.6346], ["O", 0.4601, 0.6326, 0.7178], ["O", 0.1218, 0.2378, 0.5401], ["Ta", 0.3813, 0.2196, 0.7088], ["O", 0.5074, 0.0903, 0.4525], ["Mg", 0.4388, 0.7863, 0.6133], ["O", 0.7532, 0.051, 0.6588], ["O", 0.3179, 0.8056, 0.6629], ["O", 0.1135, 0.6346, 0.8297], ["Mg", 0.1804, 0.4263, 0.6858], ["O", 0.5022, 0.2207, 0.6649], ["O", 0.9023, 0.3226, 0.7774], ["O", 0.1994, 0.0351, 0.6134], ["O", 0.775, 0.5401, 0.856], ["O", 0.4483, 0.7819, 0.9527], ["O", 0.0704, 0.7848, 0.6275], ["O", 0.9649, 0.7396, 0.8786], ["O", 0.8362, 0.3248, 0.6634], ["Mg", 0.4098, 0.9591, 0.7255], ["O", 0.3236, 0.068, 0.6839], ["O", 0.5826, 0.5903, 0.8066], ["O", 0.0203, 0.4691, 0.4727], ["O", 0.5974, 0.7341, 0.6353], ["O", 0.4363, 0.2899, 0.9614], ["O", 0.0641, 0.8926, 0.8189], ["O", 0.4918, 0.9968, 0.9075], ["O", 0.7957, 0.4983, 0.955], ["Mg", 0.1246, 0.6442, 0.8915], ["O", 0.2758, 0.5072, 0.8766], ["Ta", 0.9357, 0.3885, 0.6178], ["O", 0.5677, 0.901, 0.7072], ["Mg", 0.5809, 0.2057, 0.7777], ["O", 0.9615, 0.2708, 0.9584], ["O", 0.2587, 0.0026, 0.874], ["Ta", 0.1021, 0.0373, 0.8515], ["O", 0.8776, 0.5526, 0.6192], ["O", 0.8841, 0.2763, 0.5773], ["O", 0.2127, 0.2727, 0.7247], ["O", 0.7911, 0.9638, 0.9569], ["O", 0.3558, 0.251, 0.6039], ["Ta", 0.2269, 0.5038, 0.8154], ["O", 0.7977, 0.4083, 0.518], ["O", 0.4924, 0.3383, 0.7418], ["O", 0.5571, 0.8252, 0.846], ["O", 0.3183, 0.5173, 0.9558], ["O", 0.4361, 0.1192, 0.7519], ["Ta", 0.2089, 0.8141, 0.526], ["O", 0.0721, 0.7366, 0.5421], ["Mg", 0.7174, 0.2796, 0.5524], ["Mg", 0.1826, 0.2146, 0.5974], ["Mg", 0.1082, 0.932, 0.7567], ["O", 0.3811, 0.8901, 0.4327], ["O", 0.705, 0.2343, 0.4548], ["Mg", 0.4019, 0.6387, 0.9148], ["O", 0.181, 0.986, 0.5233], ["O", 0.4153, 0.4961, 0.5863], ["Ta", 0.6721, 0.6777, 0.8473], ["O", 0.3714, 0.4118, 0.6786], ["Mg", 0.0109, 0.6516, 0.5904], ["O", 0.4503, 0.3277, 0.8785], ["Ta", 0.8816, 0.489, 0.7386], ["Ta", 0.5362, 0.2604, 0.4653], ["Ta", 0.4661, 0.3759, 0.6236], ["Mg", 0.4114, 0.0914, 0.6293], ["Ta", 0.3386, 0.3699, 0.9198], ["O", 0.8823, 0.6078, 0.6991], ["O", 0.8597, 0.3064, 0.8787], ["Mg", 0.7433, 0.6338, 0.6519], ["O", 0.5208, 0.9545, 0.6199], ["Ta", 0.2947, 0.6928, 0.7189], ["O", 0.7743, 0.9763, 0.8748], ["Mg", 0.9549, 0.7784, 0.6935], ["Ta", 0.9605, 0.3758, 0.5201], ["Ta", 0.5266, 0.4455, 0.8393], ["Ta", 0.8696, 0.8659, 0.9123], ["Ta", 0.3424, 0.9088, 0.9164], ["O", 0.6218, 0.131, 0.9828], ["O", 0.1777, 0.6105, 0.6897], ["O", 0.8477, 0.8433, 0.434], ["O", 0.641, 0.3396, 0.8174], ["O", 0.1035, 0.1056, 0.7886], ["O", 0.0206, 0.4724, 0.5651], ["O", 0.3801, 0.3102, 0.4411], ["O", 0.1897, 0.171, 0.4521], ["O", 0.7026, 0.4765, 0.7363], ["O", 0.5408, 0.4594, 0.4728], ["O", 0.0049, 0.9784, 0.8944], ["Mg", 0.5178, 0.4421, 0.5402], ["O", 0.5381, 0.573, 0.883], ["O", 0.0066, 0.9912, 0.4673], ["O", 0.9462, 0.2144, 0.4917], ["O", 0.9664, 0.1525, 0.7183], ["O", 0.2688, 0.969, 0.9627], ["O", 0.0257, 0.4058, 0.7191], ["O", 0.2729, 0.7593, 0.8993], ["O", 0.9564, 0.7829, 0.9579], ["O", 0.2607, 0.5958, 0.7673], ["O", 0.238, 0.7469, 0.4716], ["O", 0.742, 0.7452, 0.9029], ["Ta", 0.0578, 0.2549, 0.7583], ["O", 0.6564, 0.6467, 0.4361], ["Ta", 0.1738, 0.9026, 0.6492], ["O", 0.1206, 0.1264, 0.9929], ["Ta", 0.0948, 0.1224, 0.4969], ["O", 0.1962, 0.289, 0.9219], ["O", 0.0723, 0.2029, 0.8634], ["O", 0.5831, 0.087, 0.8229], ["O", 0.1271, 0.6363, 0.9832], ["O", 0.6064, 0.3536, 0.5895], ["Ta", 0.5421, 0.4797, 0.7134], ["Mg", 0.8137, 0.3813, 0.8277], ["Mg", 0.8598, 0.5797, 0.9077], ["O", 0.7971, 0.7661, 0.817], ["O", 0.6123, 0.632, 0.9857], ["O", 0.8734, 0.371, 0.4214], ["O", 0.3868, 0.4316, 0.8074], ["O", 0.9194, 0.5702, 0.7867], ["O", 0.3297, 0.7872, 0.5638], ["O", 0.5462, 0.263, 0.5208], ["Ta", 0.6075, 0.9798, 0.8632], ["O", 0.1333, 0.3725, 0.8006], ["O", 0.992, 0.7845, 0.7558], ["Ta", 0.6471, 0.8933, 0.6582], ["O", 0.8014, 0.8094, 0.6643], ["Ta", 0.9694, 0.7346, 0.8105], ["O", 0.7063, 0.188, 0.7345], ["Ta", 0.0052, 0.3183, 0.9043], ["Ta", 0.8111, 0.1736, 0.6929], ["O", 0.5989, 0.4794, 0.6598], ["O", 0.0766, 0.9283, 0.6952], ["O", 0.2741, 0.8488, 0.7447]]}, "structure_after_r2scan": {"lattice_angstrom": [[10.88, 0.0, 0.0], [0.0, 10.88, 0.0], [0.0, 0.0, 32.436]], "sites_fractional": [["Si", 0.9526, 0.9471, 0.4231], ["Si", 0.266, 0.2472, 0.4153], ["Si", 0.9852, 0.4685, 0.4222], ["Si", 0.2798, 0.7798, 0.4245], ["Si", 0.4736, 0.9943, 0.4147], ["Si", 0.7725, 0.2676, 0.4111], ["Si", 0.5565, 0.5341, 0.4279], ["Si", 0.7491, 0.7457, 0.4115], ["Si", 0.1324, 0.3758, 0.3791], ["Si", 0.3674, 0.1193, 0.37], ["Si", 0.1197, 0.8661, 0.3824], ["Si", 0.3876, 0.6255, 0.3866], ["Si", 0.6249, 0.3825, 0.3764], ["Si", 0.877, 0.1096, 0.3789], ["Si", 0.6209, 0.88, 0.3765], ["Si", 0.8849, 0.6175, 0.3777], ["Si", 0.0029, 0.2461, 0.3374], ["Si", 0.2372, 0.9904, 0.3345], ["Si", 0.0029, 0.747, 0.3358], ["Si", 0.2576, 0.5054, 0.3387], ["Si", 0.4999, 0.2527, 0.3346], ["Si", 0.7483, 0.0001, 0.3346], ["Si", 0.4971, 0.7484, 0.3368], ["Si", 0.7538, 0.5019, 0.3345], ["Si", 0.125, 0.125, 0.2935], ["Si", 0.375, 0.375, 0.2935], ["Si", 0.125, 0.625, 0.2935], ["Si", 0.375, 0.875, 0.2935], ["Si", 0.625, 0.125, 0.2935], ["Si", 0.875, 0.375, 0.2935], ["Si", 0.625, 0.625, 0.2935], ["Si", 0.875, 0.875, 0.2935], ["Si", 0.0, 0.0, 0.2516], ["Si", 0.25, 0.25, 0.2516], ["Si", 0.0, 0.5, 0.2516], ["Si", 0.25, 0.75, 0.2516], ["Si", 0.5, 0.0, 0.2516], ["Si", 0.75, 0.25, 0.2516], ["Si", 0.5, 0.5, 0.2516], ["Si", 0.75, 0.75, 0.2516], ["Si", 0.125, 0.375, 0.2096], ["Si", 0.375, 0.125, 0.2096], ["Si", 0.125, 0.875, 0.2096], ["Si", 0.375, 0.625, 0.2096], ["Si", 0.625, 0.375, 0.2096], ["Si", 0.875, 0.125, 0.2096], ["Si", 0.625, 0.875, 0.2096], ["Si", 0.875, 0.625, 0.2096], ["Si", 0.0, 0.25, 0.1677], ["Si", 0.25, 0.0, 0.1677], ["Si", 0.0, 0.75, 0.1677], ["Si", 0.25, 0.5, 0.1677], ["Si", 0.5, 0.25, 0.1677], ["Si", 0.75, 0.0, 0.1677], ["Si", 0.5, 0.75, 0.1677], ["Si", 0.75, 0.5, 0.1677], ["Si", 0.125, 0.125, 0.1258], ["Si", 0.375, 0.375, 0.1258], ["Si", 0.125, 0.625, 0.1258], ["Si", 0.375, 0.875, 0.1258], ["Si", 0.625, 0.125, 0.1258], ["Si", 0.875, 0.375, 0.1258], ["Si", 0.625, 0.625, 0.1258], ["Si", 0.875, 0.875, 0.1258], ["Si", 0.9942, 0.0007, 0.0842], ["Si", 0.251, 0.2543, 0.0831], ["Si", 0.9997, 0.4995, 0.0827], ["Si", 0.2489, 0.7529, 0.085], ["Si", 0.5006, 0.9971, 0.0839], ["Si", 0.7475, 0.2545, 0.0831], ["Si", 0.4997, 0.4986, 0.0827], ["Si", 0.7498, 0.754, 0.0828], ["Si", 0.1303, 0.3812, 0.0385], ["Si", 0.3786, 0.1252, 0.0433], ["Si", 0.1183, 0.8716, 0.0437], ["Si", 0.3777, 0.6352, 0.043], ["Si", 0.6262, 0.3783, 0.0383], ["Si", 0.8691, 0.1258, 0.0417], ["Si", 0.6252, 0.8798, 0.0389], ["Si", 0.8719, 0.6249, 0.0415], ["Si", 0.0194, 0.2271, 0.0034], ["Si", 0.2236, 0.0218, 0.0077], ["Si", 0.0182, 0.7277, 0.0006], ["Si", 0.2382, 0.5379, 0.9999], ["Si", 0.5197, 0.2269, 1.0], ["Si", 0.7293, 0.0238, 0.9967], ["Si", 0.5166, 0.7364, 0.9977], ["Si", 0.7285, 0.5294, 0.9966], ["O", 0.0259, 0.4824, 0.9025], ["O", 0.0971, 0.3411, 0.6335], ["O", 0.4627, 0.6249, 0.7173], ["O", 0.1221, 0.2417, 0.5382], ["Ta", 0.3813, 0.21, 0.7069], ["O", 0.5067, 0.0893, 0.4527], ["Mg", 0.4405, 0.7807, 0.6122], ["O", 0.7553, 0.0464, 0.656], ["O", 0.3212, 0.7999, 0.6629], ["O", 0.1167, 0.6269, 0.8292], ["Mg", 0.1812, 0.4183, 0.6849], ["O", 0.5023, 0.212, 0.6629], ["O", 0.9048, 0.3142, 0.7778], ["O", 0.1992, 0.033, 0.6126], ["O", 0.7763, 0.528, 0.8561], ["O", 0.4515, 0.7765, 0.9533], ["O", 0.0737, 0.7827, 0.6301], ["O", 0.9679, 0.7335, 0.8781], ["O", 0.8388, 0.3218, 0.6618], ["Mg", 0.4131, 0.949, 0.7235], ["O", 0.3246, 0.0562, 0.6816], ["O", 0.5857, 0.5793, 0.8063], ["O", 0.0218, 0.4734, 0.4717], ["O", 0.6009, 0.7283, 0.6339], ["O", 0.4384, 0.286, 0.9622], ["O", 0.0665, 0.8858, 0.8189], ["O", 0.4911, 0.9891, 0.9058], ["O", 0.7971, 0.4929, 0.9557], ["Mg", 0.1273, 0.6368, 0.8907], ["O", 0.2779, 0.4992, 0.8763], ["Ta", 0.9392, 0.3875, 0.6163], ["O", 0.5733, 0.8946, 0.7059], ["Mg", 0.5811, 0.1963, 0.7758], ["O", 0.9624, 0.2655, 0.959], ["O", 0.2571, 0.9944, 0.8746], ["Ta", 0.1029, 0.0315, 0.8515], ["O", 0.8822, 0.5523, 0.6194], ["O", 0.8866, 0.2746, 0.5764], ["O", 0.2128, 0.2618, 0.7226], ["O", 0.7913, 0.9576, 0.957], ["O", 0.358, 0.2466, 0.6016], ["Ta", 0.2301, 0.4955, 0.8147], ["O", 0.7992, 0.4119, 0.5184], ["O", 0.4918, 0.3278, 0.7403], ["O", 0.5603, 0.8133, 0.8456], ["O", 0.3194, 0.5131, 0.9561], ["O", 0.4359, 0.1095, 0.7498], ["Ta", 0.2077, 0.8178, 0.5258], ["O", 0.0704, 0.7434, 0.5432], ["Mg", 0.7215, 0.276, 0.5503], ["Mg", 0.1841, 0.2126, 0.5948], ["Mg", 0.1123, 0.924, 0.7571], ["O", 0.3792, 0.8911, 0.4331], ["O", 0.7042, 0.2351, 0.4548], ["Mg", 0.4059, 0.6332, 0.9149], ["O", 0.1799, 0.99, 0.5231], ["O", 0.4212, 0.4936, 0.5854], ["Ta", 0.6755, 0.6674, 0.8464], ["O", 0.373, 0.4034, 0.6773], ["Mg", 0.0149, 0.6525, 0.5907], ["O", 0.4513, 0.3205, 0.8792], ["Ta", 0.8822, 0.483, 0.7383], ["Ta", 0.535, 0.2602, 0.4646], ["Ta", 0.4691, 0.3706, 0.6218], ["Mg", 0.4124, 0.0858, 0.6267], ["Ta", 0.3395, 0.3642, 0.9207], ["O", 0.8829, 0.6045, 0.6999], ["O", 0.8618, 0.2952, 0.8794], ["Mg", 0.7472, 0.6298, 0.6519], ["O", 0.5233, 0.9489, 0.6187], ["Ta", 0.2975, 0.6848, 0.7182], ["O", 0.7717, 0.9658, 0.8748], ["Mg", 0.9617, 0.7733, 0.6918], ["Ta", 0.9623, 0.378, 0.5186], ["Ta", 0.5285, 0.4353, 0.8399], ["Ta", 0.8702, 0.8586, 0.9123], ["Ta", 0.3434, 0.9015, 0.917], ["O", 0.6233, 0.127, 0.9832], ["O", 0.1802, 0.603, 0.6892], ["O", 0.8452, 0.8435, 0.4345], ["O", 0.6407, 0.3269, 0.8178], ["O", 0.1021, 0.0999, 0.7882], ["O", 0.0225, 0.4722, 0.5646], ["O", 0.3789, 0.3116, 0.4407], ["O", 0.187, 0.1724, 0.4508], ["O", 0.7033, 0.4674, 0.7359], ["O", 0.5412, 0.4605, 0.4726], ["O", 0.003, 0.9737, 0.8937], ["Mg", 0.5231, 0.4423, 0.5383], ["O", 0.5409, 0.5652, 0.8829], ["O", 0.0024, 0.992, 0.4673], ["O", 0.9433, 0.2161, 0.4919], ["O", 0.9648, 0.148, 0.7167], ["O", 0.2709, 0.9636, 0.9633], ["O", 0.0274, 0.4005, 0.7191], ["O", 0.2756, 0.7517, 0.8996], ["O", 0.9581, 0.7783, 0.9581], ["O", 0.2633, 0.588, 0.7668], ["O", 0.2367, 0.7477, 0.4718], ["O", 0.7458, 0.7345, 0.9026], ["Ta", 0.0569, 0.2471, 0.7571], ["O", 0.6564, 0.6476, 0.4367], ["Ta", 0.1796, 0.9034, 0.6501], ["O", 0.122, 0.1216, 0.9931], ["Ta", 0.0928, 0.1232, 0.4955], ["O", 0.1973, 0.2832, 0.9237], ["O", 0.0774, 0.1979, 0.8637], ["O", 0.5853, 0.0728, 0.8196], ["O", 0.129, 0.6328, 0.984], ["O", 0.6101, 0.3474, 0.5883], ["Ta", 0.5426, 0.4705, 0.7129], ["Mg", 0.8139, 0.3675, 0.8282], ["Mg", 0.8605, 0.5716, 0.9079], ["O", 0.8006, 0.756, 0.8165], ["O", 0.6143, 0.6271, 0.9865], ["O", 0.8725, 0.3713, 0.4226], ["O", 0.3903, 0.4233, 0.807], ["O", 0.9221, 0.5635, 0.7861], ["O", 0.3282, 0.7897, 0.5637], ["O", 0.5427, 0.2619, 0.5201], ["Ta", 0.6065, 0.9702, 0.8615], ["O", 0.1377, 0.3645, 0.7989], ["O", 0.998, 0.7768, 0.7554], ["Ta", 0.6507, 0.8882, 0.6567], ["O", 0.8052, 0.8049, 0.6637], ["Ta", 0.9739, 0.7276, 0.8102], ["O", 0.7071, 0.1844, 0.7324], ["Ta", 0.0073, 0.311, 0.9048], ["Ta", 0.8108, 0.1699, 0.6905], ["O", 0.5995, 0.4707, 0.6594], ["O", 0.0819, 0.927, 0.696], ["O", 0.2785, 0.8398, 0.7446]]}, "definitions": "The barrier for holes is the channel's valence edge less the insulator's, and that for electrons is the insulator's conduction edge less the channel's. By our own rule, the glass's valence edge passes over one filled level for every 20 anions, which in oxides usually puts it 0.2 to 0.7 eV under the highest, and with nitrogen can put it further. Its conduction edge passes over up to as many empty levels that are spread over fewer than ten atoms.", "run_times": ["r²SCAN and HSE06 on the channel's crystal in our DFT code (8 atoms): 26 s on 16 vCPUs (Intel Xeon).", "melt, quench and vibrations of the glass with PET-MAD, 6 runs (107 atoms): 2,184 to 2,443 s each on 4 vCPUs (AMD EPYC).", "r²SCAN relaxation of the glass in our DFT code, 6 runs (107 atoms): 145 to 549 s each on 16 vCPUs (AMD EPYC, Intel Xeon).", "levels of the glass in our DFT code, once with HSE06 and twice with dielectric-dependent PBE0, 6 runs (107 atoms): 219 to 254 s each on 16 vCPUs (AMD EPYC).", "melt and quench of the insulator on the channel with PET-MAD, 10 runs (220 atoms): 977 to 1,294 s each on 16 vCPUs (AMD EPYC).", "r²SCAN relaxation of the stack in our DFT code, 10 runs (220 atoms): 113 to 414 s each on 16 vCPUs (AMD EPYC, Intel Xeon)."]}